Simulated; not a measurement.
{"subject": "Diffusion of one Pt adatom at a B step (with a triangular microfacet) of Pt(111)", "series": ["Adatoms at a B step (with a triangular microfacet) of Pt(111), in which the adatom changes", "Pt adatoms at a B step (with a triangular microfacet) of metals' close-packed faces, in which the substrate's metal changes", "Metals' own adatoms at a B step (with a triangular microfacet) of metals' close-packed faces, in which the metal changes"], "substrate": "The cell has Pt₉₆ and one adatom, in 11.08 × 13.00 Å at 90°, and is 25.1 Å high. It was cut from the fcc crystal (a = 3.918 Å in PBEsol), with close-packed rows along x, and its lowest 48 atoms are held. The slab is the vicinal (3 3 2) face, whose straight steps have no kinks and lie only five or six rows apart. The clean slab was relaxed in each semilocal method, also from one random shake, which found nothing lower by over 0.02 eV. No other reconstruction was tried, whatever the real face does.", "method": {"PBEsol": "Plane-wave PAW in the DFT code, with a cutoff of 420 eV (the middle of a smooth one), 3 × 3 k-points centred on Γ, Gaussian smearing of 0.15 eV extrapolated to zero, and a dipole correction. Sites and saddles were run without spin, unless a test of each found a lower magnetic state. Each site and saddle is converged to 0.03 eV/Å on DFT's own forces, and each saddle's DFT curvature along its path is negative or nearly zero, unless a doubt says otherwise. Forces had an SCF tolerance of 1e-6 eV an atom, which is looser than the default. Each energy had the default, and the program's search for lower electronic states. In a magnetic slab that search keeps the order of the slab's moments.", "r²SCAN+rVV10": "Converged in the same way at its own lattice constant (+0.2%), with a cutoff of 570 eV. Its points began at PBEsol's, and it had no search of its own for other sites or paths.", "RPBE": "Converged in the same way at its own lattice constant (+1.9%), with a cutoff of 420 eV. Its points began at PBEsol's, and it had no search of its own for other sites or paths.", "search": "The learned potential PET-MAD-S v1.6.0 and then PET-OMAD-S v1.0.0, corrected to this case's 31 PBEsol points, proposed the structures. From 18 unlike places it found 6 sites and traced 4 paths between sites, and 3 exchanges with one surface atom, of which DFT followed the lowest if it came within about 0.6 eV of the hops. Every energy here is DFT's, but which sites a saddle joins, and the stability of each point in other directions, rest on that corrected potential.", "left_out": "The energies have no zero-point or thermal part, and no spin–orbit coupling. The cell is neutral, and the surface has no defects but those named."}, "known_errors": ["Against 5 measured barriers along steps, r²SCAN+rVV10's median error is 35% (0.27 eV), and against 10 measured Ehrlich–Schwoebel barriers it is 0.15 eV (120% of their mean size), with 0.68 eV the worst. PBEsol's are 39% and 136%, and RPBE's 30% and 98%. Always guessing the median measured value would err by 18% and 0.05 eV (44%), so both miss our marks. It was noticed afterwards that one measured descent probably counts from a trap at the step's brink. Counted so, r²SCAN+rVV10's median error falls to 0.10 eV (85%), which still misses. Real steps have kinks, at which descent can be easier. On flat faces, mostly of metals, r²SCAN+rVV10's barriers have a median error of 26% against 87 measurements, which misses our mark of 20%.", "Against 26 measured adsorption energies of metal atoms, nearly all on metals, r²SCAN+rVV10's median error is 26% (0.53 eV; always guessing the measured median gives 15%), and it binds too strongly in 21. That misses our mark of 10%.", "A harder search from other starts, begun on another potential, was made for 7 random cases of this sort (1 slower one had not ended, and may do worse). It changed none of 27 barriers by over 0.03 eV, and 1 more had a value in only one of the searches. Rearranged structures are only met by chance, and it met one over 0.1 eV below the usual search's lowest in none of those cases.", "In 4 random cases at steps, one more layer with a finer k-mesh and more vacuum changed barriers by a mean of 0.02 eV (4% of their mean size) and at most 0.05 eV, and adsorption energies by a mean of 0.01 eV (1% or less of their mean size) and at most 0.01 eV. It changed one case's Ehrlich–Schwoebel barriers by more, from +0.09 to -0.06 eV by a hop, and from -0.07 to -0.16 by exchange. Wider terraces weren't tried. "], "meanings": "An adsorption energy is from the clean slab and the free atom, and is negative where the atom binds. The terrace's hop runs along the step, between the first and second rows behind the edge's own. A barrier for descending counts from the lowest site at the brink, or from the terrace's if the brink has none. An Ehrlich–Schwoebel barrier is the descent's saddle less that of the terrace's hop. In an exchange the adatom takes the place of an atom of the edge, and pushes it out to the step's foot. Exchange on the terrace and along the foot isn't covered, though on some (100) faces it is the terrace's easier move.", "doubts": ["Some of these results are doubtful; see the notes after them."], "energies_eV": {"barrier for hopping on the terrace": {"PBEsol": 0.282, "r²SCAN+rVV10": 0.317, "RPBE": 0.268}, "barrier for hopping along the step's foot": {"PBEsol": 0.768, "r²SCAN+rVV10": 0.753, "RPBE": 0.613}, "barrier for descending by a hop": {"PBEsol": 0.713, "r²SCAN+rVV10": 0.761, "RPBE": 0.596}, "Ehrlich–Schwoebel barrier, by a hop": {"PBEsol": 0.161, "RPBE": 0.071}, "barrier for descending by exchange": {"PBEsol": 0.751, "r²SCAN+rVV10": 0.713, "RPBE": 0.75}, "Ehrlich–Schwoebel barrier, by exchange": {"PBEsol": 0.199, "RPBE": 0.224}, "adsorption energy at the step's foot": {"PBEsol": -5.833, "r²SCAN+rVV10": -5.567, "RPBE": -4.355}}, "agreement_between_methods": ["The barrier for hopping along the step's foot spans 0.155 eV among these 3 methods, or 22% of their mean size.", "The adsorption energy at the step's foot spans 1.478 eV among these 3 methods, or 28% of their mean size.", "Of descent by a hop and descent by exchange, descent by a hop is lower in PBEsol and RPBE, while descent by exchange is lower in r²SCAN+rVV10.", "They agree on the sign of each energy that more than one of them gives."], "rates_per_second": {"about": "At 25, 100, 250 and 400 °C, for crossing one copy of that saddle from the site that its barrier counts from, by transition-state theory with no tunnelling or recrossing. Every method takes PBEsol's prefactors, which treat the adatom alone, on a held slab, as a quantum harmonic oscillator. The prefactors haven't been checked against measurements, and an error of 0.1 eV in a barrier changes a rate 49-fold at 25 °C and 5.6-fold at 400 °C.", "hopping on the terrace": {"prefactor": "1.8e12, 1.8e12, 1.8e12, 1.8e12 (from vibrations of 2.2, 2.5 and 4.5 THz at the site, and 3.0 and 4.4 THz across the saddle)", "PBEsol": "3.1e7, 2.9e8, 3.5e9, 1.4e10", "r²SCAN+rVV10": "8.0e6, 9.6e7, 1.6e9, 7.8e9", "RPBE": "5.4e7, 4.4e8, 4.8e9, 1.8e10", "fastest_over_slowest": "6.7, 4.6, 3, 2.3"}, "hopping along the step's foot": {"prefactor": "1.8e12, 1.8e12, 1.8e12, 1.8e12 (from vibrations of 2.0, 3.2 and 3.9 THz at the site, and 3.6 and 4.0 THz across the saddle)", "PBEsol": "1.8e-1, 7.5e1, 7.0e4, 3.1e6", "r²SCAN+rVV10": "3.3e-1, 1.2e2, 9.8e4, 4.1e6", "RPBE": "7.7e1, 9.3e3, 2.2e6, 4.5e7", "fastest_over_slowest": "4.2e2, 1.2e2, 31, 14"}, "descending by a hop": {"prefactor": "2.0e12, 2.0e12, 2.0e12, 2.0e12 (from vibrations of 2.4, 2.4 and 4.5 THz at the site, and 3.0 and 4.3 THz across the saddle)", "PBEsol": "1.8e0, 4.7e2, 2.7e5, 9.1e6", "r²SCAN+rVV10": "2.7e-1, 1.0e2, 9.3e4, 4.0e6", "RPBE": "1.7e2, 1.8e4, 3.6e6, 6.9e7", "fastest_over_slowest": "6.2e2, 1.7e2, 39, 17"}, "descending by exchange": {"prefactor": "1.8e12, 1.8e12, 1.8e12, 1.8e12 (assumed to be that for hopping on the terrace, so these rates may be tenfold off or more)", "PBEsol": "3.7e-1, 1.3e2, 1.1e5, 4.4e6", "r²SCAN+rVV10": "1.6e0, 4.3e2, 2.5e5, 8.4e6", "RPBE": "3.9e-1, 1.4e2, 1.1e5, 4.4e6", "fastest_over_slowest": "4.4, 3.3, 2.3, 1.9"}}, "sites_and_saddles_in_PBEsol": {"terrace site": {"nearest_neighbours_A": "2 Pt at 2.54, 1 Pt at 2.56", "distance_beyond_the_edge's_row_A": -2.93, "height_over_the_edge's_row_A": 2.06, "most_displaced_atom_of_the_slab": "Pt, by 0.11 Å", "adatom's_Bader_charge_e": -0.03, "adatom's_Hirshfeld_moment_muB": 0.0, "change_in_the_work_function_eV": -0.3, "atoms_around_the_adatom_A": "Pt 0.00 0.00 0.00; Pt 1.48 1.01 -1.80; Pt -1.49 1.01 -1.80; Pt 0.00 -1.36 -2.16; Pt 0.00 3.25 -1.52; Pt 2.79 -1.33 -2.18; Pt -2.79 -1.33 -2.18"}, "saddle on the terrace": {"energy_over_the_terrace_site_eV": 0.282, "nearest_neighbours_A": "2 Pt at 2.49, 1 Pt at 2.89", "distance_beyond_the_edge's_row_A": -3.43, "height_over_the_edge's_row_A": 2.05, "most_displaced_atom_of_the_slab": "Pt, by 0.20 Å", "adatom's_Bader_charge_e": -0.03, "adatom's_Hirshfeld_moment_muB": 0.0, "change_in_the_work_function_eV": -0.26, "adatom's_rough_share_of_the_motion_along_the_path": 0.92, "atoms_around_the_adatom_A": "Pt 0.00 0.00 0.00; Pt -0.84 -0.92 -2.15; Pt 0.71 1.60 -1.77; Pt 1.95 -0.82 -1.97; Pt -2.12 1.41 -1.61; Pt 0.61 -3.15 -2.47; Pt 3.43 1.47 -1.69; Pt -0.80 3.76 -1.43"}, "site at the brink": {"energy_over_the_terrace_site_eV": -0.269, "nearest_neighbours_A": "3 Pt at 2.54", "distance_beyond_the_edge's_row_A": -0.62, "height_over_the_edge's_row_A": 1.99, "most_displaced_atom_of_the_slab": "Pt, by 0.13 Å", "adatom's_Bader_charge_e": -0.07, "adatom's_Hirshfeld_moment_muB": 0.0, "change_in_the_work_function_eV": -0.26, "atoms_around_the_adatom_A": "Pt 0.00 0.00 0.00; Pt 1.48 1.02 -1.79; Pt -1.48 1.02 -1.79; Pt 0.00 -1.38 -2.13; Pt 2.78 -1.34 -2.12; Pt -2.78 -1.34 -2.12"}, "saddle of the descent by a hop": {"energy_over_the_terrace_site_eV": 0.443, "nearest_neighbours_A": "2 Pt at 2.46", "distance_beyond_the_edge's_row_A": 1.16, "height_over_the_edge's_row_A": 1.65, "most_displaced_atom_of_the_slab": "Pt, by 0.17 Å", "adatom's_Bader_charge_e": -0.07, "adatom's_Hirshfeld_moment_muB": 0.0, "change_in_the_work_function_eV": -0.15, "adatom's_rough_share_of_the_motion_along_the_path": 0.97, "atoms_around_the_adatom_A": "Pt 0.00 0.00 0.00; Pt -1.53 -0.82 -1.74; Pt 1.53 -0.82 -1.74; Pt 0.00 0.64 -3.55; Pt 0.00 -3.07 -2.13; Pt -2.78 0.69 -3.58; Pt 2.78 0.69 -3.58; Pt -1.38 2.99 -3.25; Pt 1.38 2.99 -3.25"}, "saddle of the descent by exchange": {"energy_over_the_terrace_site_eV": 0.481, "nearest_neighbours_A": "1 Pt at 2.44, 1 Pt at 2.50, 1 Pt at 2.63", "distance_beyond_the_edge's_row_A": -0.77, "height_over_the_edge's_row_A": 1.6, "most_displaced_atom_of_the_slab": "Pt, by 0.97 Å, with its neighbours 1 Pt at 2.44, 1 Pt at 2.53, 1 Pt at 2.57, 1 Pt at 2.79 Å", "adatom's_Bader_charge_e": -0.06, "adatom's_Hirshfeld_moment_muB": 0.0, "change_in_the_work_function_eV": -0.1, "adatom's_rough_share_of_the_motion_along_the_path": 0.3, "atoms_around_the_adatom_A": "Pt 0.00 0.00 0.00; Pt -0.38 2.00 -1.34; Pt 1.18 -1.34 -1.75; Pt -1.63 -1.25 -1.65; Pt 2.41 1.03 -1.36; Pt -3.01 1.08 -1.43; Pt -0.28 0.17 -3.69; Pt -0.27 -3.56 -2.11"}, "site at the step's foot": {"nearest_neighbours_A": "1 Pt at 2.56, 2 Pt at 2.65, 2 Pt at 2.67", "distance_beyond_the_edge's_row_A": 2.36, "height_over_the_edge's_row_A": -0.05, "most_displaced_atom_of_the_slab": "Pt, by 0.31 Å", "adatom's_Bader_charge_e": -0.05, "adatom's_Hirshfeld_moment_muB": 0.0, "change_in_the_work_function_eV": -0.01, "atoms_around_the_adatom_A": "Pt 0.00 0.00 0.00; Pt 0.00 -0.90 -2.39; Pt 1.39 -2.23 -0.32; Pt -1.39 -2.23 -0.32; Pt 1.40 1.52 -1.69; Pt -1.40 1.52 -1.69; Pt 2.79 -0.78 -2.15; Pt -2.80 -0.78 -2.15; Pt 0.00 3.82 -1.38"}, "saddle along the step's foot": {"energy_over_the_terrace_site_eV": -0.216, "nearest_neighbours_A": "1 Pt at 2.48, 1 Pt at 2.52, 2 Pt at 2.74", "distance_beyond_the_edge's_row_A": 2.35, "height_over_the_edge's_row_A": 0.05, "most_displaced_atom_of_the_slab": "Pt, by 0.20 Å", "adatom's_Bader_charge_e": -0.03, "adatom's_Hirshfeld_moment_muB": 0.0, "change_in_the_work_function_eV": -0.08, "adatom's_rough_share_of_the_motion_along_the_path": 0.89, "atoms_around_the_adatom_A": "Pt 0.00 0.00 0.00; Pt 0.00 -2.46 -0.34; Pt 0.00 1.62 -1.93; Pt 1.40 -0.78 -2.22; Pt -1.40 -0.78 -2.22; Pt 2.77 -2.32 -0.44; Pt -2.77 -2.32 -0.44; Pt 2.79 1.55 -1.88; Pt -2.79 1.55 -1.88"}}, "clean_surface": {"work_function_eV": {"PBEsol": 5.6, "r²SCAN+rVV10": 5.59, "RPBE": 5.34}, "largest_Hirshfeld_moment_of_an_atom_muB": {"PBEsol": 0.0, "r²SCAN+rVV10": 0.35, "RPBE": 0.0}}, "free_atom": {"moment_muB": {"PBEsol": 2.0, "r²SCAN+rVV10": 2.0, "RPBE": 2.0}, "has_fractional_occupations_in": ["PBEsol"]}, "notes_on_the_results": {"doubts": ["For the terrace site, site at the brink, saddle of the descent by exchange, site at the step's foot, saddle along the step's foot and clean slab, the program warned in RPBE that it couldn't rule out a lower magnetic state.", "The clean slab is magnetic in r²SCAN+rVV10 (up to 0.35 μB on an atom), but not in PBEsol and RPBE. That magnetism may be an error of the functional, which its values then carry."]}, "run_times": ["r²SCAN+rVV10 relaxation of a bulk metal in the DFT code (1 atoms): 10 s on 8 vCPUs (AMD EPYC).", "r²SCAN+rVV10 relaxation of a clean slab (96 atoms): 3,255 s on 16 vCPUs (AMD EPYC).", "PBEsol relaxation of a bulk metal in the DFT code (1 atoms): 7 s on 8 vCPUs (AMD EPYC).", "PBEsol relaxation of a clean slab, 2 runs (96 atoms): 137 to 415 s each on 16 vCPUs (AMD EPYC).", "search for sites and paths on the learned potential PET-MAD-S v1.6.0 (97 atoms): 218 s on 8 vCPUs (Intel Xeon).", "PBEsol single points that steer the search in the DFT code, 8 runs (97 atoms): 43 to 281 s each on 16 vCPUs (AMD EPYC).", "search for sites and paths on the learned potential PET-OMAD-S v1.0.0, corrected to the DFT points so far, 7 runs (97 atoms): 121 to 232 s each on 8 vCPUs (AMD EPYC, Intel Xeon).", "PBEsol points that settle a minimum, and its search for lower states, in the DFT code, 3 runs (97 atoms): 323 to 432 s each on 16 vCPUs (AMD EPYC).", "PBEsol points that settle a saddle, and its search for lower states, in the DFT code, 4 runs (97 atoms): 408 to 441 s each on 16 vCPUs (AMD EPYC).", "PBEsol single point of a clean slab, with the search for lower states, in the DFT code (96 atoms): 382 s on 16 vCPUs (AMD EPYC).", "PBEsol states of a free atom in the DFT code (1 atoms): 16 s on 8 vCPUs (AMD EPYC).", "PBEsol single points for the adatom's vibrations in the DFT code, 6 runs (97 atoms): 222 to 304 s each on 16 vCPUs (AMD EPYC).", "r²SCAN+rVV10 single point of a clean slab, with the search for lower states, in the DFT code (96 atoms): 2,962 s on 16 vCPUs (AMD EPYC).", "r²SCAN+rVV10 states of a free atom in the DFT code (1 atoms): 323 s on 8 vCPUs (AMD EPYC).", "r²SCAN+rVV10 points that settle a minimum, and its search for lower states, in the DFT code, 3 runs (97 atoms): 860 to 1,000 s each on 32 vCPUs (AMD EPYC).", "r²SCAN+rVV10 points that settle a saddle, and its search for lower states, in the DFT code, 4 runs (97 atoms): 956 to 2,010 s each on 32 vCPUs (AMD EPYC).", "RPBE relaxation of a bulk metal in the DFT code (1 atoms): 8 s on 8 vCPUs (AMD EPYC).", "RPBE relaxation of a clean slab, 2 runs (96 atoms): 187 to 917 s each on 16 vCPUs (AMD EPYC).", "RPBE single point of a clean slab, with the search for lower states, in the DFT code (96 atoms): 1,098 s on 16 vCPUs (AMD EPYC).", "RPBE states of a free atom in the DFT code (1 atoms): 24 s on 8 vCPUs (AMD EPYC).", "RPBE points that settle a minimum, and its search for lower states, in the DFT code, 3 runs (97 atoms): 882 to 1,393 s each on 16 vCPUs (AMD EPYC).", "RPBE points that settle a saddle, and its search for lower states, in the DFT code, 4 runs (97 atoms): 444 to 1,186 s each on 16 vCPUs (AMD EPYC)."]}